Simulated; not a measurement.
{"film": "amorphous In–Zn oxide (In:Zn = 1:2)", "defect": "one added F", "series": "Added F atoms in amorphous In–Zn oxide (In:Zn = 1:2), from site to site", "method": "Plane-wave PAW DFT in our DFT code, at the one k-point (¼, ¼, ¼) and at the film's own fixed lattice. r²SCAN found the structures, with the middle of a smooth cutoff at 330 eV in the searches and then at 540 eV. HSE06, DD-PBE0 and HISS are single points at those structures, at 510 eV. DD-PBE0 has 1/ε∞ = 0.249 of exact exchange, by the film's calculated ε∞, and HISS is a double range-separated hybrid. An even number of electrons was relaxed without spin, and then tested for a lower magnetic state in r²SCAN, but not in the hybrids. \"HSE06, relaxed\" is no single point, but has each structure converged again in HSE06. At each charge DFT relaxed starting structures about the site. Where a first round of those gave a form of the wanted sort, with an even number of electrons, a learned potential proposed more. The lowest form of that sort was taken, which needn't be the lowest in the cell. Where hops were searched, it then settled, step by step, into any lower minimum that it reaches with its charge kept, either over less than 0.2 eV or, if that minimum is no hop away, by a way no higher than its lowest hop. The film wasn't annealed about it. Only the ion F⁻ was searched, between the film's atoms or in the place of an O that it pushes out. The first starts lay within about 3.5 Å of the chosen O, and were followed wherever they relaxed to. A formation energy has the Fermi level at the same method's conduction edge, counts F from ½F₂ at rest, and has Kumagai and Oba's correction for a charge's images. The edges are from a 2×2×2 mesh through Γ. Electrons that spread over more than a quarter of the atoms are the band's, and give no value. Atoms' charges and spins, lengths and harmonic wavenumbers are r²SCAN's, the last with all but the defect's own atoms held. A free energy adds the ideal gases, those atoms' modes and an O₂'s spin states, less the chosen O's three modes for each O of the film that those atoms include or replace, and no other change in the film's vibrations or edges. To see whether the glass itself had relaxed, each of r²SCAN's forms was undone and relaxed, which can miss a gain. A form one hop away wasn't, and may include one. It's the end of a hop that was recorded, and others may end lower. In, Ga and Zn count as bonded to O, F or N within 2.65, 2.35 and 2.5 Å, and to Cl within 0.35 more. Two anions are bonded within 2.1 Å, or 2.3 with Cl. A metal's count of O leaves out an added O₂. Its bond to O is broken or made if it passes that length by 0.15 Å on both sides. Coordinates are in Å from the middle of the defect's anions, or from the O that has most of a lone hole, as are a form's distances to the chosen site and to other forms. The film's change leaves out any atom that is added or taken out, with its bonds.", "film's_making": "The film is modelled by 7 cubic, periodic and stoichiometric cells of 156 atoms, with no surface and no hydrogen of their own. A learned potential cooled each from a melt, at 10 K/ps from 1,900 to 700 K, at no pressure. 1 more of this film's cells was dropped for beginning to crystallise. r²SCAN relaxed the cells to zero pressure, though a cube keeps a shear stress of about 1 GPa, and aged them: it put a vacancy (neutral, and +2) or a proton at each O, or a hydride beside each metal atom, relaxed, undid that and relaxed again, and kept any form that was over 0.04 eV lower with no O–O or metal–metal bond. A wider search can still find lower ones. A sputtered or ALD film isn't made so, and its structure may differ.", "known_errors": "At 30 sites of ten such defects in three compositions, r²SCAN's search was repeated with up to twice the starts and other random shakes. Of their 55 forms, 51 kept their energy within 0.05 eV. The other four differed by 0.3 to 0.5 eV (20 to 35% of r²SCAN's mean gap), two each way, so a search can miss a lower form. In cells four times as large, relaxed again in r²SCAN at the lower cutoff and with no new search, 55 formation energies moved by 0.13 eV, and 39 levels by 0.12 (root mean squares; both about 9% of that gap). Those of charged added O, of two holes and of two trapped electrons moved by up to 0.5. At the same structures, 16 r²SCAN levels differed in VASP by 0.04 eV, and 47 formation energies by 0.08 (root mean squares; 3 and 6% of that gap).", "lab_check": "No energy or level of this defect in an amorphous film was compared with a measurement, so those and their trends with composition are unchecked. In crystals, the enthalpies of making ZnF₂ and GaF₃ from their metals' oxides and F₂, with O₂ given off, were compared with measured ones, at 298 K and with r²SCAN's harmonic modes. HSE06's were 2.5% off (0.05 eV for each F; a root mean square), within our bar of 0.2 eV, r²SCAN's and DD-PBE0's 3%, and HISS's 6%. HSE06's gap of amorphous InGaZnO₄ is 21% under measured ones, and DD-PBE0's and HISS's are 8 to 9% over.", "cell": {"atoms": "In24 Zn48 O84", "side_Å": 12.46, "film's_density_g/cm³": 6.17}, "site": "cell 1, site 98, an O that was chosen at random, apart from its cell's others, though its defect then led to a lower form of the cell", "cell's_gap_eV": {"r²SCAN": 1.03, "HSE06": 2.14, "DD-PBE0": 2.82, "HISS": 3.04, "HSE06, relaxed": 2.19}, "calculated_static_permittivity_in_the_correction": 14.1, "charges": [{"charge": "−1", "starting_structures": "45", "it_is": "a fluoride ion", "its_anions": [{"atom": "F", "its_metals_(and_how_many_O_each_has)": "In at 2.16 Å (5 O), In at 2.23 Å (5 O)", "Bader_charge_e": -0.8}], "from_the_chosen_site_Å": 2.8, "film's_change": {"furthest_move": "O by 1.24 Å", "move_over_0.5_Å": "1 O", "bonds_broken": "1 In–O", "bonds_made": "1 Zn–O"}, "atoms_within_3.5_Å_xyz": "F 0.00 0.00 0.00; In 0.72 1.91 -0.70; In 0.69 0.14 2.12; O 1.13 2.05 1.42; O 2.17 -1.17 1.20; O -1.37 2.16 -1.08; Zn 1.39 -2.50 -0.12; O 1.88 -1.47 -1.68; O -1.00 -0.87 2.64; Zn -1.23 -2.14 -1.78; O -0.45 -3.04 -0.16; Zn 0.99 -0.48 -3.01; O 0.83 1.42 -2.76; In -3.09 1.04 -0.49; O 2.87 1.54 -0.66; O -2.92 -0.92 -1.36; In 3.33 -0.49 -0.49; O -2.88 1.11 1.54; O -0.88 -0.87 -3.23", "its_own_atoms'_wavenumbers_cm⁻¹": [342, 294, 186], "formation_energy_eV": {"r²SCAN": -3.06, "HSE06": -3.05, "DD-PBE0": -3.36, "HISS": -3.77, "HSE06, relaxed": -3.07}, "of_which_the_images'_correction_in_r²SCAN_eV": 0.09, "to_add_for_a_free_energy_eV": {"against": "1 bar of F₂", "100 °C": 0.32, "250 °C": 0.44}}], "notes": ["Adding this defect and undoing it lowered the cell by 0.47 eV in r²SCAN, so the search began again from the lower cell, in which the chosen O may have moved, and all values are counted from that."], "note_on_the_runs": "A run of rough relaxations has up to four, with the time of all and the steps of the longest.", "run_times": ["rough r²SCAN relaxations of a search, in our DFT code, 45 runs (156 to 157 atoms): 60 to 1,523 s each on 4 vCPUs (AMD EPYC, Intel Xeon).", "relaxations with a learned potential, and not DFT, 3 runs (157 atoms): 5 to 7 s each on one shared H100.", "r²SCAN relaxation and single point, in our DFT code, 3 runs (156 to 157 atoms): 161 to 288 s each on 8 vCPUs (AMD EPYC, Intel Xeon).", "single points in HSE06, DD-PBE0, HISS, with the search for lower states, in our DFT code, 2 runs (156 to 157 atoms): 40 to 42 s each on one H100.", "HSE06 relaxation and single point, in our DFT code, 2 runs (156 to 157 atoms): 21 to 34 s each on one H100.", "r²SCAN force constants by finite differences, in our DFT code, 2 runs (156 to 157 atoms): 220 to 329 s each on 8 vCPUs (AMD EPYC, Intel Xeon).", "the molecule F₂ in each method, with its modes, in our DFT code (2 atoms): 186 s on 8 vCPUs (AMD EPYC).", "rough r²SCAN relaxations of a search, in our DFT code (156 atoms): 11 s on one H200.", "single points in r²SCAN, HSE06, DD-PBE0, HISS, with the search for lower states, in our DFT code (156 atoms): 128 s on one H100.", "single points in HSE06, with the search for lower states, in our DFT code (156 atoms): 35 s on one H100.", "r²SCAN relaxation and single point, in our DFT code (156 atoms): 20 s on one H200."]}